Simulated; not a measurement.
{"formula": "Hf4BSe5", "space_group": "C2/m", "property": "electric field gradients and quadrupole couplings", "method": {"name": "r²SCAN", "program": "dft", "known_error": "In our tests on 74 crystals, 83 quadrupole couplings of various elements lay typically 10% from the measured ones, and within 25% four times in five, though small ones can be far off."}, "notes": ["The gradients are for atoms at rest. Vzz is the tensor's principal value of largest size. A coupling is the size of eQVzz/h, for the isotope's tabulated quadrupole moment Q (Stone, IAEA, INDC(NDS)-0833, 2021). A site's number counts its element's sites in the structure's order.", "Spin–orbit coupling is left out, which can move the gradients at and beside Hf. In our tests it moved some heavy elements' by next to nothing, and Bi's in Bi₂Se₃ by over half."], "caution": "Some of these results are doubtful; see the notes after them.", "structure": {"cell": {"a": 16.208, "b": 3.645, "c": 7.433, "beta": 102.44}, "sites": [["Hf", "4i", 0.1514, 0, 0.0759], ["Hf", "4i", 0.5001, 0, 0.2246], ["B", "2a", 0, 0, 0], ["Se", "2c", 0, 0, 0.5], ["Se", "4i", 0.3303, 0, 0.1774], ["Se", "4i", 0.3344, 0, 0.665]], "relaxed_in": "r²SCAN", "starting_structure": "a calculated one from the Alexandria database"}, "values": {"sites": {"Hf1": {"Vzz_1e21_V_per_m2": -6.37, "asymmetry": 0.93, "isotope": "177Hf", "quadrupole_coupling_size_MHz": 519, "highest_NQR_line_MHz": 101}, "Hf2": {"Vzz_1e21_V_per_m2": -2.15, "asymmetry": 0.59, "isotope": "177Hf", "quadrupole_coupling_size_MHz": 176, "highest_NQR_line_MHz": 36.3}, "B": {"Vzz_1e21_V_per_m2": -0.3, "asymmetry": 0.24, "Vzz_axis": "towards a neighbouring Hf", "isotope": "11B", "quadrupole_coupling_size_MHz": 0.29, "highest_NQR_line_MHz": 0.146}, "Se1": {"Vzz_1e21_V_per_m2": -12.6, "asymmetry": 0.24}, "Se2": {"Vzz_1e21_V_per_m2": 5.8, "asymmetry": 0.05}, "Se3": {"Vzz_1e21_V_per_m2": 1.42, "asymmetry": 0.39}}}, "ground_state": {"method": "r²SCAN", "program": "dft", "energy_above_hull_meV_per_atom": 39, "magnetic_order": "none"}, "notes_on_the_results": {"notes": ["By Löwdin's projections, B's p orbital along the axis of Vzz holds 1.00 electrons, and the two across it 0.96 each on average. These counts move charge from anions to cations, so they compare only between sites with like neighbours, and to about 0.03 electron. In our tests an imbalance of under 0.2 electron followed the gradient poorly.", "At Hf1, Hf2, Se1, Se2 and Se3, a coarser mesh of k-points may change the gradient by up to a quarter, or by 0.04 × 10²¹ V/m² where it is small.", "Where the asymmetry is near 1, Vzz's sign and axis say little."]}, "run_times": {"this_property": ["r²SCAN single point with electric field gradients, 2 runs (10 atoms): 28 s (972 k-points) and 63 s (2,160 k-points) on 16 vCPUs.", "r²SCAN single point (10 atoms, 450 k-points): 22 s on 16 vCPUs (AMD EPYC).", "Together these used 30 vCPU-minutes."]}}